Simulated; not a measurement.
{"formula": "Y6Ga2Al", "space_group": "Immm", "property": "relaxed structure and formation energy", "method": {"name": "r²SCAN", "program": "dft", "known_error": "On alloys and other crystals with few anions or none in our tests, it missed measured formation enthalpies by 0.05 eV per atom and volumes by 1.5% on average. Its competing phases and elements may have used any of our builds. Put on one zero, their energies agreed within 0.13 meV per atom in nine of ten, but about one magnetic run in fifty ended in another state."}, "notes": ["A learned potential took the relaxation's first steps, and DFT finished it. No distortion of lower symmetry was looked for, except any that an order of spins or orbitals brings, so the crystal may be unstable against one.", "The hull is built from a list of measured and predicted phases of these elements, in the same method. Most of those were relaxed by a learned potential and then loosely by DFT, which in a few left the potential's cell as it was.", "In our tests the cohesive energies of 22 transition metals missed by 0.4 eV per atom on average, and a compound carries its elements' errors in proportion.", "The states at the Fermi level are averaged over about 0.1 eV.", "A label such as Y1 counts that element's sites, in the structure's order.", "The formation energy is relative to hcp Y (ferromagnetic in r²SCAN, unlike the real metal; the moments lower that metal by about 40 meV per Y atom), α-Ga and fcc Al.", "Our list of phases has no other structure of this formula, so none was compared."], "structure": {"cell": {"a": 9.641, "b": 9.655, "c": 10.526}, "sites": [["Y", "8l", 0, 0.2001, 0.1786], ["Y", "8m", 0.3041, 0, 0.2405], ["Y", "8n", 0.321, 0.274, 0], ["Ga", "4e", 0.1527, 0, 0], ["Ga", "4i", 0, 0, 0.3804], ["Al", "2b", 0, 0.5, 0.5], ["Al", "2d", 0.5, 0, 0.5]], "relaxed_in": "r²SCAN", "before_relaxation": {"source": "a calculated one from the Alexandria database", "space_group": "Immm", "cell": {"a": 9.628, "b": 9.655, "c": 10.528}, "sites": [["Y", "8l", 0, 0.2028, 0.1781], ["Y", "8m", 0.3038, 0, 0.2414], ["Y", "8n", 0.3196, 0.2738, 0], ["Ga", "4e", 0.1514, 0, 0], ["Ga", "4i", 0, 0, 0.3792], ["Al", "2b", 0, 0.5, 0.5], ["Al", "2d", 0.5, 0, 0.5]]}}, "values": {"formation_energy_eV_per_atom": -0.481, "energy_above_hull_meV_per_atom": 0, "cohesive_energy_eV_per_atom": 4.26, "band_gap_eV": 0.0, "states_at_fermi_level_per_eV_per_atom": 0.43, "unenhanced_sommerfeld_coefficient_mJ_per_K2_per_mol_of_atoms": 1.02, "density_g_per_cm3": 4.74, "volume_Å3_per_atom": 27.22, "magnetic_order": "none", "dimensions_of_bonding": 3, "is_polar": false, "nearest_neighbours_Å": {"Ga–Ga": 2.52, "Y–Ga": 2.87, "Y–Al": 3.16}, "neighbours": {"Y1": "3 Ga (1 at 2.87 and 2 at 3.07 Å), 1 Al at 3.45 Å and 10 Y at 3.56 to 3.86 Å", "Y2": "2 Ga at 2.92 and 3.28 Å, 2 Al at 3.16 and 3.32 Å and 9 Y at 3.56 to 3.78 Å", "Y3": "3 Ga (2 at 3.05 and 1 at 3.10 Å), 2 Al at 3.16 and 3.79 Å and 9 Y at 3.45 to 3.81 Å", "Ga1": "8 Y (2 at 2.92, 4 at 3.07 and 2 at 3.10 Å) and 1 Ga at 2.94 Å", "Ga2": "1 Ga at 2.52 Å and 8 Y (2 at 2.87, 4 at 3.05 and 2 at 3.28 Å)", "Al1": "8 Y at 3.16 Å", "Al2": "12 Y (4 at 3.32, 4 at 3.45 and 4 at 3.79 Å) [icosahedron]"}, "shortest_distances_of_other_pairs_Å": {"Ga–Al": 3.35}, "lowest_mixture_of_other_formulas": [{"formula": "Y3Ga2", "space_group": "I4/mcm", "share_of_atoms": 0.556, "formation_energy_eV_per_atom": -0.653, "structure_is_from": "the Materials Project"}, {"formula": "Y2Al", "space_group": "Pnma", "share_of_atoms": 0.333, "formation_energy_eV_per_atom": -0.336, "structure_is_from": "the Materials Project"}, {"formula": "Y", "share_of_atoms": 0.111}], "energy_above_that_mixture_meV_per_atom": -6}, "notes_on_the_results": {"notes": ["The relaxed crystal is itself among the listed phases, one from Alexandria.", "No lower state came from starting with parallel spins."]}, "run_times": {"relaxation_and_ground_state": ["The learned potential PET-MAD, first guess at the structure, which DFT may not use (18 atoms): 14 s on 4 vCPUs (Intel Xeon).", "r²SCAN single point, 3 runs (18 atoms): from 20 s (96 k-points, light settings) to 2.2 min (3×3×3 k-mesh, spin-polarised) on 4 vCPUs, summing to 3.9 min.", "r²SCAN single point, 2 runs (18 atoms, 96 k-points, spin-polarised, light settings): 17 to 24 s each on 16 vCPUs (AMD EPYC).", "r²SCAN relaxation (18 atoms, 96 k-points, 6 steps): 4 s on one H100 GPU.", "r²SCAN single point with band energies (18 atoms, 96 k-points, bands at 107 k-points): 86 s on 4 vCPUs (Intel Xeon 6975P-C).", "Together these used 33 vCPU-minutes and 4 s of an H100."]}}